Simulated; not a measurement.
{"formula": "BN", "space_group": "P6_3mc", "property": "elastic stiffness", "method": {"name": "r²SCAN, from the stresses under strains of about 1% with the atoms relaxed, at 0 K", "program": "dft", "known_error": "In our tests of r²SCAN on semiconductors and insulators without moments, the bulk modulus was typically 6% from the measured one (167 crystals), and the shear modulus 4%, mostly too high (57)."}, "notes": ["The constants are the independent ones, in Voigt's notation, with x along a and y in the plane of a and b.", "The first three moduli are a polycrystal's, as Hill's means of Reuss's and Voigt's bounds, and they give the sound speeds and the Debye temperature. The hydrostatic bulk modulus is a single crystal's, in the limit of zero pressure. The minimum conductivity is Cahill's estimate of what vibrations alone would carry in the same solid fully disordered, at high temperature, and isn't the crystal's.", "An elastically stable crystal can still have unstable vibrations.", "The remaining notes are on the crystal's structure and ground state.", "The gap in r²SCAN is typically 20 to 30% too narrow, by our tests."], "structure": {"cell": {"a": 2.544, "c": 4.208}, "sites": [["B", "2b", "1/3", "2/3", 0], ["N", "2b", "1/3", "2/3", 0.3746]], "relaxed_in": "r²SCAN", "starting_structure": "a calculated one from the Materials Project"}, "values": {"bulk_modulus_GPa": 392, "shear_modulus_GPa": 405, "young_modulus_GPa": 903, "poisson_ratio": 0.12, "elastically_stable": true, "elastic_constants_GPa": {"C11": 977, "C12": 135, "C13": 59.4, "C33": 1064, "C44": 350}, "density_g_per_cm3": 3.49, "hydrostatic_bulk_modulus_GPa": 392, "bulk_modulus_bounds_GPa": [392, 392], "shear_modulus_bounds_GPa": [401, 409], "universal_anisotropy_index": 0.09, "bulk_over_shear_modulus": 0.97, "young_moduli_along_x_y_z_GPa": [956, 956, 1058], "linear_compressibilities_along_x_y_z_per_TPa": [0.85, 0.85, 0.84], "longitudinal_sound_speed_km_per_s": 16.3, "transverse_sound_speed_km_per_s": 10.8, "mean_sound_speed_km_per_s": 11.8, "debye_temperature_K": 1942, "minimum_lattice_thermal_conductivity_W_per_m_K": 6.5}, "measured": ["Measured: Debye temperature 1460 K (w-BN (wurtzite)).", "Measured on BN (cubic, F-43m): Poisson's ratio 0.15.", "Measured on BN (cubic, F-43m): Poisson's ratio 0.12 (polycrystal, 298 K).", "Measured on BN (F-43m): Poisson's ratio 0.12 (single crystal, dense-aggregate value from single-crystal elastic constants).", "Measured on BN (phase not stated): Young's modulus 33.9 GPa (ceramic, 296 K, hot-pressed, perpendicular orientation).", "Measured on BN (α, P63/mmc): Young's modulus 33.73 GPa (ceramic, 298 K, hot-pressed, perpendicular to pressing direction).", "Measured on BN (h-BN, P63/mmc): Young's modulus 84 GPa (ceramic, 298 K).", "Measured: bulk modulus 400 GPa (wurtzite, 300 K).", "Measured: bulk modulus 390 GPa (wurtzite, angle-dispersive XRD).", "Measured: density 3.48 g/cm³ (wurtzite, 300 K).", "Measured: density 3.49 g/cm³ (w-BN, wurtzite-like).", "Measured: longitudinal speed of sound 16000 m/s (wurtzite, orientational average, inelastic X-ray scattering).", "Measured: longitudinal speed of sound 16000 m/s, or 16 km/s (wurtzite, orientational average, inelastic X-ray scattering).", "Measured on BN (cubic, F-43m): shear modulus 409 GPa (isotropic average).", "Measured on BN (cubic (c-BN), F-43m): shear modulus 405 GPa.", "Measured: transverse speed of sound 11450 m/s (wurtzite, orientational average, inelastic X-ray scattering).", "Measured: transverse speed of sound 11450 m/s, or 11.45 km/s (wurtzite, orientational average, inelastic X-ray scattering)."], "ground_state": {"method": "r²SCAN", "program": "dft", "energy_above_hull_meV_per_atom": 78, "magnetic_order": "none"}, "notes_on_the_results": {"notes": ["The remaining notes are on the crystal's structure and ground state.", "The crystal lies 78 meV per atom above another structure of this formula, a measured one (COD 9008997) in space group P6_3/mmc, whose strongest bonds, judged by their lengths, form layers."]}, "run_times": {"this_property": ["r²SCAN relaxation in a fixed cell for the elastic constants, 4 runs (4 atoms, 1,008 k-points): from 4 s (1 step) to 7 s (3 steps) on 4 vCPUs (AMD EPYC), summing to 23 s."]}}